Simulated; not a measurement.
{"formula": "CaPd6Au6", "space_group": "Immm", "property": "Bader charges", "method": {"name": "r²SCAN, with Bader's analysis of the density", "program": "our DFT code", "known_error": "In our tests on over 100 crystals, our DFT code's and VASP's mean charges of an element differed by 0.01 e in the median, and by about 0.3 e at most, in perchlorates, where our DFT code's match a calculation with all the electrons."}, "notes": ["Sites are numbered by element in the order of the structure's list, and are given only where an element's atoms differ by 0.05 e or more.", "A Bader charge is not an oxidation state: in a salt it's usually smaller, and in an alloy it also counts how the atoms share the space.", "Our own script averages the atoms' charges, and gives any maximum of the density on a bond between two like atoms of a non-metal or metalloid to those atoms.", "Electrons between the atoms, as in an electride, count as an atom's unless the density has a maximum there.", "The values leave out spin–orbit coupling."], "structure": {"cell": {"a": 5.383, "b": 9.192, "c": 9.253}, "sites": [["Ca", "2a", 0, 0, 0], ["Pd", "4h", 0, 0.2669, 0.5], ["Pd", "8k", 0.25, 0.25, 0.25], ["Au", "4g", 0, 0.3369, 0], ["Au", "4i", 0, 0, 0.3458], ["Au", "4j", 0.5, 0, 0.197]], "relaxed_in": "r²SCAN", "starting_structure": "a calculated one from the Alexandria database"}, "values": {"mean_charges_e": {"Ca": 1.52, "Pd": -0.05, "Au": -0.21}, "charges_of_unlike_sites_e": {"Au1": -0.18, "Au2": -0.16, "Au3": -0.29}, "mean_basin_volumes_Å3": {"Ca": 13.5, "Pd": 15.8, "Au": 20.1}}, "ground_state": {"method": "r²SCAN", "program": "our DFT code", "energy_above_hull_meV_per_atom": 41, "magnetic_order": "none"}, "run_times": {"this_property": ["Our DFT code, r²SCAN single point with Bader charges (13 atoms, 384 k-points): 12 s on 16 vCPUs (AMD EPYC)."]}}